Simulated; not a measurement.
{"formula": "MnWO4", "space_group": "C2/c", "property": "magnetic ordering temperature, exchange couplings and magnons", "method": {"name": "r²SCAN+U (U = 1.7 eV on Mn and 3 eV on W) fit to collinear orders' energies, with a classical Monte Carlo", "program": "The DFT code and UppASD 6.0.2", "known_error": "On oxides and fluorides with a U it was mostly too low, and came within a quarter of the measured ordering temperature for 7 of 9 in our first test but only 1 of 11 in a second, where it gave 0.1 to 2 times the measured one, and it was far too high for a ferromagnetic iodide."}, "notes": ["These values belong to the calculated collinear order, which may well not be the real one, and another order would have others.", "The couplings are from the energies of collinear orders, with the relaxed crystal held. 20 runs were made, in cells of up to 24 atoms. The k-meshes have 30 to 60 points.", "The model leaves out anisotropy, which can hold a collinear order against a small gain.", "The Curie–Weiss temperature is much rougher than an ordering temperature, and can have the wrong sign where couplings compete.", "A coupling's neighbours are the number of such pairs that an atom of its first site has, on average.", "With the same couplings, quantum spins S would have mean-field and Curie–Weiss temperatures (S + 1)/S times as large as these classical ones.", "With a U the couplings and magnons may still be too strong. Classical spins order too low, which can hide that in the temperature.", "The values leave out spin–orbit coupling.", "The remaining notes are on the crystal's structure and ground state.", "In our tests on oxides of divalent Mn or Ni, the gap in r²SCAN with a U was mostly too narrow, by up to 1.8 eV.", "r²SCAN+U can choose the wrong magnetic order, or give one to a crystal that really has none."], "caution": "Some of these results are doubtful; see the notes after them.", "structure": {"cell": {"a": 11, "b": 5.729, "c": 4.93, "beta": 113.23}, "sites": [["Mn", "4c", 0.25, 0.25, 0], ["W", "4e", 0, 0.1915, 0.25], ["O", "8f", 0.1017, 0.0973, 0.6478], ["O", "8f", 0.1228, 0.3764, 0.2141]], "relaxed_in": "r²SCAN+U (U = 1.7 eV on Mn and 3 eV on W)", "starting_structure": "a calculated one from the Open Quantum Materials Database"}, "values": {"neel_temperature_K": null, "mean_field_temperature_K": null, "curie_weiss_temperature_K": -8.5, "model_keeps_the_order": false, "magnon_bandwidth_meV": null, "mean_spins_with_what_they_induce_μB": {"Mn": 5.0}, "chief_couplings": [{"pair": "Mn–Mn", "distance_Å": 3.78, "neighbours": 4, "spins": "half opposed", "J_meV": 0.26}, {"pair": "Mn–Mn", "distance_Å": 4.93, "neighbours": 2, "spins": "opposed", "J_meV": -0.63}, {"pair": "Mn–Mn", "distance_Å": 5.06, "neighbours": 2, "spins": "parallel", "J_meV": -0.07}, {"pair": "Mn–Mn", "distance_Å": 5.73, "neighbours": 2, "spins": "opposed", "J_meV": -0.02}, {"pair": "Mn–Mn", "distance_Å": 6.2, "neighbours": 2, "spins": "half opposed", "J_meV": -0.31}, {"pair": "Mn–Mn", "distance_Å": 6.2, "neighbours": 2, "spins": "half opposed", "J_meV": 0.11}, {"pair": "Mn–Mn", "distance_Å": 6.43, "neighbours": 2, "spins": "half opposed", "J_meV": -0.16}, {"pair": "Mn–Mn", "distance_Å": 6.43, "neighbours": 2, "spins": "half opposed", "J_meV": -0.15}, {"pair": "Mn–Mn", "distance_Å": 6.86, "neighbours": 2, "spins": "opposed", "J_meV": -0.37}, {"pair": "Mn–Mn", "distance_Å": 7.56, "neighbours": 2, "spins": "parallel", "J_meV": -0.01}]}, "measured": ["Measured on MnWO4 (P2/c): Curie-Weiss temperature -72.6 K (DC susceptibility Curie-Weiss fit).", "Measured on MnWO4 (P2/c): Curie-Weiss temperature -71.3 K (magnetic susceptibility).", "Measured on MnWO4 (P2/c): Curie-Weiss temperature -72 K (magnetic susceptibility)."], "ground_state": {"method": "r²SCAN+U", "program": "dft", "energy_above_hull_meV_per_atom": 66, "magnetic_order": "antiferromagnetic"}, "notes_on_the_results": {"notes": ["Some of its fitted couplings may be false, so none of these values can be relied on.", "They are fitted to E = −Σ J e·e over pairs of unit vectors, so a positive J favours parallel spins. There are 10 couplings, out to 7.6 Å, which take in those of longer bonds. The fit has no separate term for 2 bonds within that reach, the shortest at 7.27 Å, so their couplings are either missing or taken in by others. The fit misses the energies by 0.00 meV per spin, where those energies span 2.2 meV per spin.", "All of one atom's couplings add up to: Mn +1.90 meV. In such a sum each counts as positive where it favours this order. In the model, parallel spins lie 2.1 meV per spin above this order, with the structure held.", "Cooled in UppASD, the model ends in a spiral or canted state, 0.21 meV per spin below this order. That gain is 18.3% of the cooled state's energy. In that state the Mn–Mn pairs at 3.78 Å that are opposed in this order have a mean cosine of 0.00, and the Mn–Mn pairs at 3.78 Å that are parallel in this order have a mean cosine of 0.00.", "In a classical Monte Carlo (UppASD) the cooled state orders at 5.3 K, against 9.0 K in mean field. Since that state isn't the collinear order that was calculated, neither of its temperatures is given as a value.", "The fit has strong couplings of opposite signs at about 6.2 Å. They may stand in for a longer bond that it lacks, in which case its ordering temperature and magnons may be far off.", "The remaining notes are on the crystal's structure and ground state.", "The crystal lies 66 meV per atom above another structure of this formula, a measured one (COD 9013908) in space group P2/c."]}, "run_times": {"this_property": ["r²SCAN+U single point, 11 runs (24 atoms, spin-polarised): from 7 s (36 k-points) to 14 s (32 k-points) on 16 vCPUs (AMD EPYC), summing to 1.9 min.", "r²SCAN+U single point, 9 runs (spin-polarised): from 10 s (12 atoms, 60 k-points) to 29 s (24 atoms, 32 k-points) on 4 vCPUs (AMD EPYC), summing to 3.0 min.", "UppASD, classical Heisenberg Monte Carlo temperature scan with the model's ground state (4 spins and 44 couplings per cell, supercells of some thousands of spins): 30 s on 16 vCPUs (AMD EPYC).", "Together these used 50 vCPU-minutes."]}}